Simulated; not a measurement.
{"formula": "Lu3BiO3", "space_group": "C2/m", "property": "electronic permittivity and Born charges", "method": {"name": "HSE06 perturbation theory, with the ions held, on the structure from r²SCAN", "program": "dft", "known_error": "In our tests of HSE06 on 19 crystals without moments, the electronic permittivity was typically 2% from the measured one, and at worst 35% too low."}, "notes": ["The structure's stability wasn't tested in HSE06.", "The values leave out spin–orbit coupling."], "caution": "Some of these results are doubtful; see the notes after them.", "structure": {"cell": {"a": 12.823, "b": 3.799, "c": 11.508, "beta": 118.26}, "sites": [["Lu", "4i", 0.1221, 0, 0.4412], ["Lu", "4i", 0.129, 0, 0.9038], ["Lu", "4i", 0.3454, 0, 0.7956], ["Bi", "4i", 0.3824, 0, 0.3198], ["O", "4i", 0.0618, 0, 0.1873], ["O", "4i", 0.3109, 0, 0.5927], ["O", "4i", 0.3372, 0, 0.9855]], "relaxed_in": "r²SCAN", "starting_structure": "a guess, made by putting other elements into another crystal's structure, and relaxing or resizing it with learned potentials"}, "values": {"electronic_permittivity": null, "refractive_index": null, "principal_refractive_indices": null, "birefringence": null, "reflectance_below_the_gap": null, "electronic_polarisability_Å3_per_formula_unit": null, "electronic_permittivity_tensor": null, "born_charges_e": null}, "ground_state": {"method": "r²SCAN", "program": "dft", "energy_above_hull_meV_per_atom": 45, "magnetic_order": "none"}, "notes_on_the_results": {"notes": ["Those differ slightly, which adds to the error of any difference between the runs, and can by itself fail a check.", "The numbers that follow are only as calculated, and are too unsure to count as results. The response to a field didn't converge with the k-points of our usual mesh, and no finer one was run.", "Electronic permittivity ε∞, with the ions held: 10.18 along b, and from 6.18 to 7.04 in the plane of a and c, with a mean of 7.80. Well below the gap and above the vibrations, the mean gives a refractive index of 2.793, and the birefringence is 0.706.", "Born charges in e, as means over directions, with their range over an element's sites: Lu +3.94 to +4.18, Bi −2.67, O −3.44 to −3.06.", "Where the gap without exact exchange is narrow or closed, as it is here, HSE06's electronic permittivity can be far off.", "The remaining notes are on the crystal's structure and ground state.", "In r²SCAN, a gap as narrow as this crystal's is often half the real one, or less."]}, "run_times": {"this_property": ["HSE06 single point (14 atoms, 36 k-points): 45 s on 16 vCPUs (Intel Xeon).", "HSE06 DFPT permittivity and Born charges with their ground state (14 atoms, 36 k-points): 15 min on 32 vCPUs (Intel Xeon).", "r²SCAN DFPT permittivity and Born charges with their ground state (14 atoms, 36 k-points): 2.9 min on 16 vCPUs (Intel Xeon).", "r²SCAN DFPT permittivity and Born charges with their ground state (14 atoms, 160 k-points, 640-point k-mesh for the density and further k-points of its own for the field's response): 15 min on 16 vCPUs (Intel Xeon).", "Together these used 13 vCPU-hours."]}}